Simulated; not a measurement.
{"formula": "Cu6Sn5", "space_group": "C2/c", "property": "relaxed structure and ground state", "method": {"name": "PBEsol", "program": "dft", "in_general": "The crystal is relaxed with density functional theory in a plane-wave PAW code, using PBEsol, a GGA functional, with spin. DFT starts from a learned potential's guess (PET-MAD or PET-OMat) where that lies near the starting structure, and from the starting structure too where the guess goes far. A few collinear magnetic orders are tried wherever a moment survives, and the relaxation keeps the starting symmetry unless such an order lowers it. All this is at 0 K, for perfectly ordered crystals, without zero-point energy, spin–orbit coupling, a Hubbard U or long-range dispersion forces."}, "structure": {"cell": {"a": 10.916, "b": 7.238, "c": 9.781, "beta": 98.63}, "sites": [["Cu", "4a", 0, 0, 0], ["Cu", "4e", 0, 0.1602, 0.25], ["Cu", "8f", 0.1015, 0.4724, 0.2036], ["Cu", "8f", 0.1934, 0.0046, 0.8903], ["Sn", "4e", 0, 0.7992, 0.25], ["Sn", "8f", 0.108, 0.3373, 0.4714], ["Sn", "8f", 0.2136, 0.1545, 0.1425]], "relaxed_in": "PBEsol", "starting_structure": "a measured one from the Crystallography Open Database", "before_relaxation": {"space_group": "C2/c", "cell": {"a": 11.036, "b": 7.288, "c": 9.841, "beta": 98.81}, "sites": [["Cu", "4a", 0, 0, 0], ["Cu", "4e", 0, 0.1667, 0.25], ["Cu", "8f", 0.1, 0.4862, 0.2], ["Cu", "8f", 0.1959, 0.0069, 0.8917], ["Sn", "4e", 0, 0.8057, 0.25], ["Sn", "8f", 0.1083, 0.3472, 0.4666], ["Sn", "8f", 0.2116, 0.1667, 0.1442]]}}, "values": {"volume_Å3_per_atom": 17.37, "density_g_per_cm3": 8.47, "formation_energy_eV_per_atom": -0.043, "band_gap_eV": 0.0, "magnetic_order": "none"}, "measured": ["Measured at an unlisted temperature: a = 11.036 Å, b = 7.288 Å, c = 9.841 Å and β = 98.81° (Larsson et al., Acta Crystallographica B, 1994; COD 2101211). The relaxed volume is 2.3% smaller. In the measured cell, the relaxed fractional coordinates put every atom within 0.11 Å of its measured place."], "notes_on_the_results": {"notes": ["Relaxed Cu₆Sn₅: space group C2/c, 22 atoms in the primitive cell, 17.37 Å³ per atom, 8.47 g/cm³", "Neighbours: Cu1 has 4 Cu (2 at 2.51 and 2 at 2.71 Å) and 6 Sn (2 at 2.74, 2 at 2.77 and 2 at 2.84 Å). Cu2 has 6 Cu (2 at 2.59, 2 at 2.63 and 2 at 2.71 Å) and 5 Sn (1 at 2.61, 2 at 2.64 and 2 at 2.70 Å). Cu3 and Cu4 have 3 Cu at 2.51 to 2.63 Å and 6 Sn at 2.67 to 2.82 Å. Sn1 has 7 Cu at 2.61 to 2.84 Å and 4 Sn (2 at 3.28 and 2 at 3.32 Å). Sn2 and Sn3 have 7 Cu at 2.64 to 2.82 Å and 3 Sn at 3.28 to 3.32 Å.", "Formation energy: −0.043 eV per atom, from fcc Cu (space group Fm-3m) and white Sn (space group I4_1/amd; PBEsol puts this form 26 meV per atom lower than grey Sn).", "Magnetism: no moments. No lower state came from starting with parallel spins.", "Band gap (PBEsol): none, so it is a metal. The density of states at the Fermi level, averaged over about 0.1 eV, is 0.32 per eV per atom."]}, "run_times": {"this_calculation": ["The learned potential PET-MAD, first guess at the structure, which DFT may not use (22 atoms): 21 s on 4 vCPUs (Intel Xeon).", "PBEsol single point, 2 runs (22 atoms): 57 s (30 k-points, spin-polarised) and 58 s (96 k-points, light settings) on 4 vCPUs (Intel Xeon).", "PBEsol single point, 3 runs (22 atoms): from 20 s (256 k-points) to 23 s (96 k-points, spin-polarised, light settings) on 16 vCPUs (AMD EPYC), summing to 65 s.", "PBEsol relaxation, 2 runs (22 atoms): 17 s (100 k-points, 5 steps) and 34 s (256 k-points, 4 steps) on 16 vCPUs.", "PBEsol single point with band energies (22 atoms, 120 k-points, bands at 179 k-points): 28 s on 16 vCPUs (AMD EPYC).", "Together these used 47 vCPU-minutes."]}}